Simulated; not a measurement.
{"molecule": "MoO(Me-amd)", "what": "The cross section and rate for the ionisation of (N,N'-dimethylacetamidinato)oxomolybdenum by electrons, with its polarisability, in the gas", "formula": "C4H9MoN2O", "ligands": {"Me-amd": "N,N'-dimethylacetamidinato"}, "about": "Each species is calculated as one molecule in vacuum, in its lowest form found. Molecules are chosen to fill series, and some have never been made.", "series": ["The ions of Mo(O)X, in the gas", "The ions of MoOₙ(Me-amd), in the gas", "The ions of MoO(Me-amd)ₙ, in the gas"], "method": {"structure": "The lowest form found of the neutral, a quartet, from starts that the learned potential OrbMol-v2 proposed. It was relaxed in ωB97X-D3(BJ), in PySCF.", "cross_section": "The binary-encounter-Bethe (BEB) model of Kim and Rudd (Phys. Rev. A 50, 3954), a formula with no fitted constant, on the binding and kinetic energies of Hartree–Fock orbitals from PySCF 2.15.1. Those are in def2-TZVP. The level with the largest share (98%) of the orbital that ωB97X-D3(BJ)'s ion lacks is moved to ωB97M-V's vertical ionisation energy, as is any that lies above that, and the others keep Hartree–Fock's energies, which are often too deep. The rates depend strongly on those levels, so they're rougher than the peak. It's the total over all the ions that a collision gives, but leaves out excitation followed by autoionisation. Orbitals of like energies are listed together. Atoms beyond Ne have that basis uncontracted, and SBKJC core potentials, after Huo and Kim (Chem. Phys. Lett. 319, 576). Ionisation from those cores is left out.", "on_G₀W₀'s_levels": "The same sum, on ωB97X-D3(BJ)'s orbitals in that basis, with their binding energies from PySCF's G₀W₀ (density-fitted, by analytic continuation), and with no level moved. Each estimates a band of the photoelectron spectrum, without spin–orbit coupling, though beyond about 20 eV a real band often breaks up into satellites. Levels that DFT puts deeper than 40 eV only keep DFT's energies, and are marked so. A level's make-up is Löwdin's, in the free atoms' orbitals. Each spin has levels of its own, which only roughly stand for the ion's multiplets.", "dipole_and_polarisability": "ωB97M-V without its VV10 term, in PySCF, with all electrons in x2c-TZVPPall and diffuse functions. The polarisability is the electronic part alone, from the dipole in small static fields."}, "checks_against_measurements": ["On 1 measured peak cross section of a transition metal's compound, BEB on Hartree–Fock's levels is off by 0.30 Å² (2.0%), but that is too few to judge. BEB on G₀W₀'s levels is off by 9.7%.", "The rates, and the cross sections away from the peak, aren't checked.", "On 23 measured first photoelectron bands of transition metals' compounds (mostly closed shells), G₀W₀ is off by a mean of 0.25 eV (2.6%) and at most 0.7 eV, which passes the limit of 5% that was set beforehand. Their deeper levels aren't checked.", "On 16 measured polarisabilities (of hydrides, halides, three metallocenes and OsO4), ωB97M-V is off by a mean of 0.31 Å³ (3.6%), which passes the limit of 6% that was set beforehand, as do its trends. It had no case like this one, so this counts as unchecked."], "vertical_ionisation_energy_eV": {"ωB97M-V": 6.6, "PBE0-D3(BJ)": 6.64, "r²SCAN-D4": 6.69, "B2GP-PLYP-D3(BJ)": 6.51, "CCSD(T)": 6.64}, "Hartree–Fock_orbitals_[binding_eV,kinetic_eV,electrons]": [[7.6, 37.3, 1, "moved to the ionisation energy"], [9.0, 50.7, 1], [9.5, 44.4, 1], [10.1, 49.6, 1], [10.8, 54.8, 1], [11.5, 48.2, 1], [12.0, 48.2, 1], [12.6, 50.8, 3], [12.9, 46.0, 1], [13.2, 42.2, 1], [13.4, 53.3, 1], [13.7, 41.3, 1], [13.8, 46.9, 1], [14.1, 56.3, 1], [14.2, 50.1, 1], [15.2, 38.6, 2], [15.6, 32.9, 2], [15.9, 28.6, 4], [16.4, 27.1, 2], [17.7, 26.7, 2], [18.4, 34.8, 4], [19.9, 42.2, 2], [24.5, 41.7, 2], [26.6, 38.0, 2], [27.8, 38.8, 2], [31.1, 80.4, 1], [31.9, 50.4, 2], [32.4, 83.6, 1], [35.1, 49.6, 2], [47.5, 51.2, 2], [50.3, 49.2, 1], [53.4, 49.7, 3], [80.2, 33.1, 1], [84.1, 32.6, 1], [307.1, 436.0, 8], [423.3, 601.8, 4], [558.3, 794.6, 2]], "BEB_cross_section_Å²": {"8 eV": 0.225, "10 eV": 0.622, "12 eV": 1.29, "15 eV": 2.84, "20 eV": 6.57, "30 eV": 12.5, "50 eV": 17.8, "70 eV": 19.2, "100 eV": 19.0, "200 eV": 15.5, "500 eV": 9.33, "1000 eV": 5.71}, "its_peak": {"eV": 80, "Å²": 19.3}, "BEB_rate_coefficient_for_Maxwellian_electrons_m³_per_s": {"kT = 2 eV": {"value": 8.6e-16, "with_the_methods'_highest_and_lowest_ionisation_energies": [8.3e-16, 9e-16]}, "kT = 3 eV": {"value": 4.9e-15, "with_the_methods'_highest_and_lowest_ionisation_energies": [4.8e-15, 5e-15]}, "kT = 5 eV": {"value": 2.6e-14, "with_the_methods'_highest_and_lowest_ionisation_energies": [2.6e-14, 2.7e-14]}, "kT = 10 eV": {"value": 1.3e-13, "with_the_methods'_highest_and_lowest_ionisation_energies": [1.3e-13, 1.3e-13]}}, "on_G₀W₀'s_levels": {"G₀W₀_levels_[binding_eV,kinetic_eV,electrons,make-up]": [[6.7, 37.7, 1, "35% Mo 4d, 33% Mo 5s"], [7.4, 55.1, 1, "60% Mo 4d, 28% N 2p"], [8.3, 53.6, 1, "94% Mo 4d"], [8.7, 46.6, 1, "79% N 2p"], [9.0, 47.4, 1, "58% N 2p"], [10.5, 50.1, 1, "40% N 2p, 28% O 2p"], [10.8, 46.6, 1, "45% N 2p"], [10.8, 53.8, 1, "54% O 2p, 24% N 2p"], [11.1, 51.7, 1, "41% O 2p, 24% Mo 4d"], [11.4, 56.4, 3, "50% O 2p"], [11.9, 50.8, 1, "46% O 2p, 27% Mo 4d"], [12.3, 45.3, 1, "24% N 2p, 22% Mo 4d"], [12.6, 42.9, 2, "30% C 2p, 20% O 2p"], [12.6, 44.4, 1, "25% Mo 4d, 21% O 2p"], [14.1, 37.8, 2, "49% C 2p, 22% H 1s"], [14.5, 35.6, 2, "52% C 2p, 29% H 1s"], [14.9, 29.2, 4, "58% C 2p, 32% H 1s"], [15.2, 27.8, 2, "53% C 2p, 30% H 1s"], [16.2, 27.2, 2, "55% C 2p, 22% N 2p"], [16.8, 34.9, 4, "48% C 2p, 25% N 2p"], [17.8, 43.0, 2, "36% C 2p"], [21.7, 43.2, 2, "32% C 2s, 30% H 1s"], [23.5, 39.1, 2, "39% C 2s, 25% H 1s"], [24.3, 40.1, 2, "50% C 2s, 25% H 1s"], [26.3, 83.6, 2, "81% O 2s"], [27.1, 51.0, 2, "44% N 2s, 25% C 2p"], [29.7, 50.3, 2, "40% N 2s, 33% C 2s"], [43.6, 50.8, 2, "99% Mo 4p", "DFT's"], [45.9, 49.9, 3, "97% Mo 4p", "DFT's"], [46.6, 49.2, 1, "93% Mo 4p", "DFT's"], [71.4, 33.2, 1, "97% Mo 4s", "DFT's"], [73.1, 33.0, 1, "97% Mo 4s", "DFT's"], [280.9, 435.5, 8, "99% C 1s", "DFT's"], [392.3, 601.3, 4, "100% N 1s", "DFT's"], [522.1, 793.9, 2, "100% O 1s", "DFT's"]], "BEB_cross_section_Å²": {"8 eV": 0.247, "10 eV": 1.03, "12 eV": 2.13, "15 eV": 4.48, "20 eV": 9.24, "30 eV": 16.0, "50 eV": 21.6, "70 eV": 22.9, "100 eV": 22.4, "200 eV": 18.0, "500 eV": 10.7, "1000 eV": 6.51}, "its_peak": {"eV": 76, "Å²": 22.9}, "BEB_rate_coefficient_for_Maxwellian_electrons_m³_per_s": {"kT = 2 eV": 1.3e-15, "kT = 3 eV": 7.3e-15, "kT = 5 eV": 3.7e-14, "kT = 10 eV": 1.7e-13}, "agreement": "Its first level, at 6.72 eV, is 2% above ωB97M-V's vertical ionisation energy. Its peak is 19% above that on Hartree–Fock's levels, and its rate at kT = 3 eV is 50% above theirs."}, "in_ωB97M-V": {"dipole_moment_D": 6.31, "mean_polarisability_Å³": 17.0}, "atoms_in_ωB97X-D3(BJ)_Å": "Mo 0.000 0.000 0.000; O -0.802 -1.033 -1.058; C 3.323 0.138 0.550; N 2.022 0.651 0.177; C 1.638 1.908 0.380; C 2.487 2.987 0.993; N 0.369 2.100 0.022; C -0.320 3.353 0.244; H 3.372 -0.925 0.279; H 4.136 0.654 0.012; H 3.519 0.216 1.635; H 2.069 3.275 1.971; H 2.473 3.882 0.354; H 3.525 2.664 1.133; H -0.382 3.621 1.314; H -1.345 3.268 -0.141; H 0.168 4.187 -0.290", "run_times": ["ωB97X-D3(BJ) relaxations of a neutral species, with its vibrations, and its single points in four functionals and with spin–orbit coupling, and its ions at that structure, its Hartree–Fock orbitals and its dipole in small fields, in PySCF (17 atoms): 2,104 s on 8 vCPUs (AMD EPYC).", "ωB97X-D3(BJ) single points of a neutral and its cation, with the neutral's Hartree–Fock orbitals and G0W0 levels, in PySCF (17 atoms): 217 s on 8 vCPUs (Intel Xeon)."]}